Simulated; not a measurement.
{"formula": "Li3RhNp2Se6", "space_group": "C2/m", "property": "electric field gradients and quadrupole couplings", "method": {"name": "r²SCAN", "program": "dft", "known_error": "In our tests on 74 crystals, none a known magnet or with a U, 83 quadrupole couplings lay typically 10% from the measured ones, but small ones can be far off, and in four salts with nearly degenerate d orbitals Fe's Mössbauer splittings were mostly 1.6 to 3 times too large."}, "notes": ["The gradients are for atoms at rest. Vzz is the tensor's principal value of largest size. A coupling is the size of eQVzz/h, for the isotope's tabulated quadrupole moment Q (Stone, IAEA, INDC(NDS)-0833, 2021). A site's number counts its element's sites in the structure's order.", "Spin–orbit coupling is left out, which can move the gradients at and beside Np. In our tests it moved some heavy elements' by next to nothing, and Bi's in Bi₂Se₃ by over half.", "The gradients are those of the magnetic state, whose order, uneven filling of the orbitals or slight distortion can give a site a gradient or an asymmetry that the structure's symmetry forbids. Where it makes a site's atoms differ, the largest is given. An NQR line leaves out the hyperfine field of that order, which would split it.", "The remaining notes are on the crystal's structure and ground state.", "A partly filled 5f shell has several states in r²SCAN, and a calculation can end in one that is up to 0.1 eV per atom above the lowest, with another gap and another ranking of the magnetic orders.", "The ground state's moments on neptunium are the spins alone, without the orbital moments that spin–orbit coupling brings. The real moments on neptunium, and their order, may be quite different, or they may vanish.", "r²SCAN puts the filled 5f levels of neptunium too high and the empty ones too low, so the real gap may be much wider than r²SCAN's.", "The ground state's two gaps alone don't show whether spin–orbit coupling has inverted the bands.", "With spin–orbit coupling a gap in r²SCAN is usually too narrow, unless the bands are inverted, so it needn't be nearer the real one than the gap without.", "r²SCAN can choose the wrong magnetic order, or give one to a crystal that really has none."], "caution": "The crystal's structure or ground state is in some doubt; see the notes after the results.", "structure": {"cell": {"a": 6.987, "b": 11.852, "c": 6.87, "beta": 108.67}, "sites": [["Li", "2a", 0, 0, 0], ["Li", "4g", 0, 0.3563, 0], ["Rh", "2d", 0, 0.5, 0.5], ["Np", "4h", 0, 0.1739, 0.5], ["Se", "4i", 0.2769, 0, 0.7336], ["Se", "8j", 0.2325, 0.3529, 0.7503]], "relaxed_in": "r²SCAN", "starting_structure": "a calculated one from the Alexandria database"}, "values": {"sites": {"Li1": {"Vzz_1e21_V_per_m2": 0.126, "asymmetry": 0.39, "Vzz_axis": "at 90° to its shortest bond (to Se)", "isotope": "7Li", "quadrupole_coupling_size_MHz": 0.121, "highest_NQR_line_MHz": 0.062}, "Li2": {"Vzz_1e21_V_per_m2": 0.054, "asymmetry": 0.79, "Vzz_axis": "along b", "isotope": "7Li", "quadrupole_coupling_size_MHz": 0.052, "highest_NQR_line_MHz": 0.029}, "Rh": {"Vzz_1e21_V_per_m2": -1.51, "asymmetry": 0.19}, "Np": {"Vzz_1e21_V_per_m2": null}, "Se1": {"Vzz_1e21_V_per_m2": 21.7, "asymmetry": 0.06}, "Se2": {"Vzz_1e21_V_per_m2": 22.2, "asymmetry": 0.12}}}, "ground_state": {"method": "r²SCAN", "program": "dft", "energy_above_hull_meV_per_atom": 73, "magnetic_order": "ferromagnetic", "kind_of_order_is_decided_in_this_method": false}, "notes_on_the_results": {"notes": ["In 10²¹ V/m², Vzz comes out as +10.5 (asymmetry 0.67) at Np. That isn't given as a value, since the f shell may be partly filled, and this calculation can't be relied on for which of its orbitals are filled.", "The remaining notes are on the crystal's structure and ground state.", "The magnetic order is undecided, since the lowest states are too close to rank with confidence.", "The gap depends on the order: in r²SCAN and on the same k-points, another state, with opposed spins and no net moment, has a gap that is 0.09 eV wider."]}, "run_times": {"this_property": ["r²SCAN single point with electric field gradients (12 atoms, 192 k-points, spin-polarised): 7.4 min on 16 vCPUs (Intel Xeon)."]}}